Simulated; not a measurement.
{"property": "capture of carriers at a defect's level", "host": "β-Si₃N₄", "formula": "Si3N4", "space_group": "P6_3/m", "defect": "O on a site of N next to O on a site of N", "symbol": "O_N–O_N", "level": "(-2/-3)", "lies_on": "site 1 of N's 2 kinds (3 Si at a mean 1.73 Å in the crystal) and site 2 of N's 2 kinds (3 Si at a mean 1.74 Å in the crystal)", "series": ["Capture at the levels of O_N–O_N in β-Si₃N₄", "Capture at the (-2/-3) level of O_N in β-Si₃N₄, alone and with a neighbouring defect"], "method": "Every value is calculated by DFT, and not measured, in our plane-wave PAW DFT code. Each is under its method's name: the screened hybrid HSE06; DD-r²SCAN, which is r²SCAN with a share of 1/ε∞ = 0.248 of unscreened exact exchange; the middle-range hybrid HISS; or plain r²SCAN, whose gap is too narrow. The cell has 168 sites, on r²SCAN's lattice, with one mean-value k-point and smooth cutoffs centred on 510 eV (HSE06 and HISS) and 540 eV (DD-r²SCAN and r²SCAN). Each charge's start came from a search of many sites, shapes and spins in r²SCAN and HSE06, on an earlier build. HSE06 relaxed those starts. To find two states that a downhill path joins, one charge's structure is then given the other charge and relaxed. Each method relaxed both states at those spins, and followed each along the line through the minima, with closed shells kept unpolarised. Lower electronic states were searched for at both minima's structures, and not at the other points. The points take a looser SCF tolerance than the default, which moved a test's energy by under 0.2 meV. Where the carrier leaves its orbital on the defect, the difference of the two curves is extended as a straight line. Levels have Kumagai and Oba's correction (Phys. Rev. B 89, 195205), and count from that method's own band edges. The ions beyond the cell are added, as a second vibration that a point charge displaces, to the relaxation energies, Huang–Rhys factors, light, barriers and cross-sections. Cross-sections follow Alkauskas, Yan and Van de Walle (Phys. Rev. B 90, 075202), on each method's anharmonic curves. All take HSE06's electron–phonon coupling with the bands within 26 meV of the edge, uncorrected for the cell's charge, and a point charge's Sommerfeld factor at HSE06's harmonic mean mass. That analysis is by our own code. There is no spin–orbit coupling, dispersion term, vibrational entropy or narrowing of the gap by vibrations.", "lab_check": {"result": "This kind missed most of the marks that were set before it was compared with measurements. Only its levels passed. The figures are HSE06's, mostly for Si, Ge and GaN, and no gate oxide or silicon nitride was checked.", "levels": "Passed in HSE06 and DD-r²SCAN, and missed in the other two. 55 of 57 were found, and missed by 0.13 eV on average (10% of the gap), and by up to 0.67. DD-r²SCAN's missed by 0.13, HISS's by 0.18 and r²SCAN's by 0.28. Differences within a host missed by 0.14 eV, which is 90% of their mean size, though those over 0.2 eV had the right sign in 93% of pairs. The only three in oxides (Ga₂O₃ and ZnO) were all about 0.4 eV too shallow (34 to 71% of their depth). HSE06's gaps of GaN and AlN are 8% too narrow, and the other hybrids' 5 to 16% too wide. Oxides' gaps may be further off.", "relaxation_energies": "Missed. 20 were too large by 0.17 eV on average (53% of the measured mean), as an offset and not a factor, and the other hybrids' were larger still. In GaN about 0.07 eV of that comes from how the measured ones are defined. Changes within a host were good to 28%, and those over 0.1 eV had the right sign in 96% of pairs. Ten phonon energies were 37% too low, largely as they leave out the ions beyond the cell.", "light": "Missed. All 16 energies were too low, by 0.45 eV on average (17%; DD-r²SCAN's missed by 12% and HISS's by 11%) and by up to 1.3 in ZnO, though changes over 0.2 eV within a host all had the right sign. Ten widths in GaN were within 11% on average, but their order was unreliable.", "cross_sections": "Missed badly. 30 of 44 got a value. The 16 that release under three times their relaxation energy were off by a median factor of 10, and by up to 10⁵. The other 14 were off by a median factor of about 6,000, and by up to 10¹⁰ or more, nearly all too low, as were all 7 at attractive centres.", "barriers": "Missed. The cross-sections' own had a value for only 11, which missed by 0.02 eV on average, or as much as their size. Of the 16 classical barriers on the curves, 8 were under 0.1 eV, and the rest were 0.12 to 2.3 eV. So a high barrier or a small cross-section here doesn't show that the real capture is slow."}, "known_error": "A random sample, of 69 levels of 25 defects, was repeated in HSE06 in a cell about twice as large, at one k-point. In gaps over 2 eV the levels moved by 0.3% of the gap on average, the relaxation energies by 1.5% of their mean and the barriers by 5% of theirs. In narrower gaps those were 1.3%, 7% and 27%, the last mostly in a few cases. Cross-sections typically moved under twofold, but at worst by over 10⁵ (in Ge). By the later, fuller set of those repeats, about one in nine distances between the minima, and one in seven Huang–Rhys factors, moved by 10% or more. Searching 26 crossings in all coordinates changed their barriers by about 20% of their mean, and lowered 5 by over 0.1 eV. In a small cell, VASP's HSE06 repeated 172 sums of the two relaxation energies to 0.3% of their mean in the wider gaps, and to 0.5% in the narrower. In one more it ended in another electronic state, and was 55% higher. A barrier that rests on an extended curve is rough. Searching 61 defects again, with three times the random moves, found a lower state at 7 of their 183 stable charges (4%).", "definitions": "Q is the mass-weighted distance along the straight line from the higher charge's minimum (x = 0) to the lower's (x = 1). A charge's relaxation energy is its energy at the other's structure above its own minimum. Its phonon energy is from the cell's curvature along Q about that minimum, and its Huang–Rhys factor counts the phonons in its relaxation. A barrier on the curves is the least classical energy at which the two states meet, with the carrier at its band's edge. Tunnelling or a crossing off the line can make a real activation energy far lower, and a repulsive centre's field adds to it. Marcus's is (released − λ)²/4λ, for the mean relaxation energy λ, where the two are within twofold. A capture is inverted if it releases more than the final charge's relaxation energy. Light's energies are vertical ones, between the level and that band's edge. They're given where they lie in the gap and both charges keep the carrier on the defect, and don't show that it glows. A width is at half height, for a Gaussian. It takes one vibration along the line for all those in the cell, and so is narrower than they would give wherever soft and stiff ones both take part. A cross-section is for direct capture by many phonons alone, into one final structure, and is the coefficient over √(3kT/m), with the density-of-states mass. It leaves out capture through excited or hydrogen-like states, other vibrations, Auger capture and light, so a real one can be far larger. The carrier is taken to be in its band, though many oxides trap holes by themselves. A host's atom between the sites, with an empty site beside it, has sometimes just swung aside by about 1 Å, with its bonds whole. A small v is a vacancy.", "notes_with_values_in_HSE06_unless_they_name_another_method": ["Some of these results are doubtful; see the notes after them."], "band_gap_eV": {"HSE06": 5.77, "DD-r²SCAN": 6.95, "HISS": 6.62, "r²SCAN": 4.99}, "level_above_valence_band_eV": {"HSE06": 5.43, "DD-r²SCAN": 5.92, "HISS": 6.0, "r²SCAN": 4.71}, "distance_between_the_minima_u½Å": {"HSE06": 2.94, "DD-r²SCAN": 2.66, "HISS": 2.66, "r²SCAN": 2.89}, "longest_move_of_an_atom_Å": {"HSE06": 0.36, "DD-r²SCAN": 0.31, "HISS": 0.31, "r²SCAN": 0.35}, "part_of_each_relaxation_energy_from_ions_beyond_the_cell_eV": 0.21, "states": [{"charge": -2, "net_spin_μB": 0, "structure_in_HSE06": "One Si lies between the sites, with 1 O at 1.65 Å, 2 N at 1.92 Å and 2 Si at 2.38 Å. One O lies between the sites, with 2 Si at 1.65 to 1.77 Å. One O lies on a 3-fold site of N, with 2 Si at 1.64 to 1.65 Å. A 4-fold site of Si is empty, 1.15 Å from the Si, 2.74 Å from the O and 1.93 Å from the O. A 3-fold site of N is empty, 1.08 Å from the Si, 2.16 Å from the O and 2.94 Å from the O. The two empty sites are 1.73 Å apart.", "relaxation_energy_eV": {"HSE06": 1.04, "DD-r²SCAN": 1.06, "HISS": 1.06, "r²SCAN": 1.03}, "phonon_energy_meV": {"HSE06": 32, "DD-r²SCAN": 32, "HISS": 32, "r²SCAN": 32}, "Huang_Rhys_factor": {"HSE06": 28.0, "DD-r²SCAN": 28.0, "HISS": 28.0, "r²SCAN": 28.0}}, {"charge": -3, "net_spin_μB": 1, "structure_in_HSE06": "One O lies between the sites, with 2 Si at 1.66 to 1.70 Å. One O lies on a 3-fold site of N, with 2 Si at 1.63 Å. A 3-fold site of N is empty, 2.10 Å from the O and 3.00 Å from the O. Those two atoms are 4.47 Å apart. Of the host's other atoms, these have drawn together: Si–Si from 3.05 to 2.35 Å and Si–Si from 3.05 to 2.35 Å. Of the host's other atoms, these have drawn apart: Si–N from 1.73 to 2.65 Å.", "relaxation_energy_eV": {"HSE06": 1.0, "DD-r²SCAN": 1.09, "HISS": 1.1, "r²SCAN": 0.98}, "phonon_energy_meV": {"HSE06": 31, "DD-r²SCAN": 35, "HISS": 35, "r²SCAN": 31}, "Huang_Rhys_factor": {"HSE06": 27.0, "DD-r²SCAN": 27.0, "HISS": 27.0, "r²SCAN": 26.0}}], "electron_capture": {"reaction": "O_N–O_N(-2) + e⁻ → O_N–O_N(-3)", "centre": "repulsive", "energy_released_eV": {"HSE06": 0.33, "DD-r²SCAN": 1.03, "HISS": 0.62, "r²SCAN": 0.28}, "barrier_on_the_curves_eV": {"DD-r²SCAN": 0.0, "HISS": 0.05}, "Marcus's_barrier_eV": {"HSE06": 0.12, "DD-r²SCAN": 0.0, "HISS": 0.05, "r²SCAN": 0.13}, "absorbed_light_that_frees_the_carrier_eV": {"HSE06": 1.38, "DD-r²SCAN": 2.09, "HISS": 1.68, "r²SCAN": 1.31}, "doubts_on_the_cross_section": "A point charge overstates the repulsion of so heavy or weakly screened a carrier.", "direct_multiphonon_cross_section_at_300_K_cm²": {"HSE06": 1.5e-23, "DD-r²SCAN": 1.2e-21, "HISS": 1.8e-22, "r²SCAN": 7.6e-24}, "its_range_among_the_hybrids_in_decades": 1.9, "in_HSE06": {"coupling_eV_per_u½Å": 0.003, "coupling_taken_at": "O_N–O_N(-3)", "Sommerfeld_factor_at_300_K": 1.1e-05, "coefficient_at_300_K_cm³_per_s": 2.1e-16, "cross_section_cm²": {"150 K": "under 1e-24", "450 K": 1.9e-22}, "its_activation_energy_near_300_K_eV": 0.18}}, "hole_capture": {"reaction": "O_N–O_N(-3) + h⁺ → O_N–O_N(-2)", "centre": "attractive", "energy_released_eV": {"HSE06": 5.43, "DD-r²SCAN": 5.92, "HISS": 6.0, "r²SCAN": 4.71}, "barrier_on_the_curves_eV": {"HSE06": "over 2.5", "DD-r²SCAN": "over 2.5", "HISS": "over 2.5", "r²SCAN": "over 2.5"}, "Marcus's_barrier_eV": {"HSE06": "over 2.5", "DD-r²SCAN": "over 2.5", "HISS": "over 2.5", "r²SCAN": "over 2.5"}, "emitted_light_eV": {"HSE06": 4.39, "DD-r²SCAN": 4.86, "HISS": 4.94, "r²SCAN": 3.68}, "its_width_at_0_K_eV": {"HSE06": 0.52, "DD-r²SCAN": 0.54, "HISS": 0.54, "r²SCAN": 0.52}, "doubts_on_the_cross_section": "In HSE06 the capture releases over three times its relaxation energy, where one vibration gives far too little, and other routes usually take over. An attractive centre often captures much faster through its hydrogen-like states.", "direct_multiphonon_cross_section_at_300_K_cm²": {"HSE06": "under 1e-24", "DD-r²SCAN": "under 1e-24", "HISS": "under 1e-24", "r²SCAN": "under 1e-24"}, "in_HSE06": {"coupling_eV_per_u½Å": 0.0048, "coupling_taken_at": "O_N–O_N(-2)", "Sommerfeld_factor_at_300_K": 62.0}}, "agreement_between_methods": {"the_level_lies": {"in the gap's upper half": "HSE06, DD-r²SCAN, HISS and r²SCAN"}, "the_lower_barrier_on_the_curves_is": {"the electron's": "HSE06, DD-r²SCAN, HISS and r²SCAN"}, "the_electron's_capture_is": {"not inverted": "HSE06, DD-r²SCAN, HISS and r²SCAN"}, "the_hole's_capture_is": {"inverted": "HSE06, DD-r²SCAN, HISS and r²SCAN"}, "range_of_λ_among_the_hybrids_as_percent_of_its_mean": 5}, "atoms_in_HSE06": {"orbital_that_takes_the_carrier": "By Löwdin's projections at x = 0.5 and one k-point, which can make like atoms differ, it has 33% on Si1 (mostly p), 12% on Si6 (mostly p) and 12% on Si5 (mostly p), and 3% on the half of the atoms that is furthest from the defect.", "bonds_and_near_distances_that_change_most_Å_from_-2_to_-3": ["Si4–N3 2.132 → 2.649", "Si4–O1 1.767 → 1.659", "N2–Si1 1.918 → 1.977", "Si1–N1 1.918 → 1.976", "N3–Si7 1.693 → 1.639", "Si8–N3 1.693 → 1.640"], "columns": "atom | place at x = 0, in Å from the defect's middle | move to x = 1, in Å | moments at x = 0 and 1, in μB | Bader charges likewise", "nearest_atoms": ["Si1 | 0.48 0.21 0.00 | -0.19 -0.12 0.00 | 0.00 0.28 | 2.67 2.23", "O1 | 1.85 1.12 0.00 | -0.05 -0.25 0.00 | 0.00 0.01 | -1.66 -1.68", "O2 | -1.91 -1.51 -0.01 | -0.04 -0.04 0.00 | 0.00 0.03 | -1.69 -1.70", "Si2 | -3.15 -0.44 0.00 | 0.01 0.01 0.00 | 0.00 0.02 | 3.22 3.22", "Si3 | -1.93 -3.16 -0.01 | -0.01 -0.03 0.00 | 0.00 0.01 | 3.22 3.22", "N1 | 0.78 -1.05 1.42 | -0.01 -0.11 0.04 | 0.00 0.04 | -2.35 -2.35", "N2 | 0.78 -1.05 -1.42 | -0.01 -0.11 -0.04 | 0.00 0.04 | -2.35 -2.35", "Si4 | 1.84 2.89 0.00 | -0.05 -0.35 0.00 | 0.00 0.05 | 3.18 3.19", "Si5 | -0.36 1.79 1.57 | -0.01 0.01 -0.09 | 0.00 0.13 | 1.88 1.80", "Si6 | -0.36 1.79 -1.57 | -0.01 0.01 0.09 | 0.00 0.13 | 1.88 1.79", "N3 | 2.06 5.01 0.00 | 0.02 0.16 0.00 | 0.00 0.00 | -2.31 -2.30", "Si7 | 3.59 5.72 0.01 | 0.00 0.06 0.00 | 0.00 0.00 | 3.17 3.17", "Si8 | 0.74 6.08 0.00 | 0.00 0.04 0.00 | 0.00 0.00 | 3.17 3.17"]}, "curves_in_HSE06": {"columns": "x | Q in u½Å | the cell's energy in eV above its own minimum, of O_N–O_N(-2) | of O_N–O_N(-3). Brackets mark a point that the curve leaves out, as one charge's electrons are changing their state there or before it, and a dash one that wasn't obtained.", "points": ["-1.12 | -3.30 | 2.692 | –", "-0.91 | -2.68 | 1.478 | –", "-0.67 | -1.98 | 0.668 | (2.053)", "-0.40 | -1.16 | 0.193 | (1.466)", "0.00 | 0.00 | 0.000 | 0.796", "0.25 | 0.74 | 0.058 | 0.470", "0.50 | 1.47 | 0.218 | 0.221", "0.75 | 2.21 | 0.476 | 0.059", "1.00 | 2.94 | 0.837 | 0.000", "1.39 | 4.10 | 1.649 | 0.169", "1.73 | 5.09 | 2.627 | 0.623", "2.07 | 6.08 | 3.913 | 1.416", "2.42 | 7.11 | 5.569 | 2.610"]}, "host_crystal": {"primitive_cell_Å": ["0.0000 0.0000 -2.9061", "3.8027 -6.5865 0.0000", "-7.6055 0.0000 0.0000"], "supercell_matrix": [[0, 2, 1], [0, 1, -1], [-4, -1, 0]], "nearest_image_Å": 13.2, "means_over_directions_in_r²SCAN": {"optical_permittivity": 4.02, "static_permittivity": 7.75, "mean_longitudinal_optical_phonon_meV": 130}, "masses_of_one_band_and_valley_in_HSE06": {"electron": {"density_of_states": 0.71, "harmonic_mean": 0.47}, "hole": {"density_of_states": 1.0, "harmonic_mean": 0.96}}}, "notes_on_the_results": {"notes_with_values_in_HSE06_unless_they_name_another_method": ["In O_N–O_N(-2), O has left its site.", "In O_N–O_N(-3), O has left its site."]}, "run_times": ["HSE06 relaxation and search for lower electronic states in our DFT code, 3 runs (168 atoms): 19 to 20 s each on one H100.", "HSE06 in our DFT code: both charges' relaxations, the points of both curves, and the searches for lower electronic states (168 atoms): 117 s on one H100.", "HSE06 relaxation of the perfect supercell, and band edges in the primitive cell, in our DFT code (168 atoms): 12 s on one H200.", "HSE06 electron–phonon couplings with the band edges in our DFT code (168 atoms): 105 s on one H100.", "DD-r²SCAN in our DFT code: both charges' relaxations, the points of both curves, and the searches for lower electronic states (168 atoms): 161 s on one H100.", "DD-r²SCAN relaxation of the perfect supercell, and band edges in the primitive cell, in our DFT code (168 atoms): 16 s on one H200.", "HISS in our DFT code: both charges' relaxations, the points of both curves, and the searches for lower electronic states (168 atoms): 312 s on one H100.", "HISS relaxation of the perfect supercell, and band edges in the primitive cell, in our DFT code (168 atoms): 27 s on one H200.", "r²SCAN in our DFT code: both charges' relaxations, the points of both curves, and the searches for lower electronic states (168 atoms): 579 s on 32 vCPUs (AMD EPYC 9755).", "r²SCAN relaxation of the perfect supercell, and band edges in the primitive cell, in our DFT code (168 atoms): 9 s on 32 vCPUs (AMD EPYC)."]}